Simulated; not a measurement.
{"material": "amorphous SiO₂/largely crystalline HfO₂ with an oxide layer of 50% Ge and 50% In", "family": "dipole layers between amorphous silica and largely crystalline hafnia", "design": {"dopant": "In", "codopant": "Ge", "share": 50}, "added_cations_1e14_per_cm2": {"Ge": 3.63, "In": 3.63}, "method": "Learned potentials made this structure. NEP89 quenched the two films, and PET-MAD relaxed them, and then, with every mass set to 25 u, melted the middle of the stack at 5000 K, held it at 3200 K for 4.5 ps, cooled it to 1400 K in 9 ps and then to 100 K, and relaxed it. r²SCAN at 500 eV (PAW, Γ point, dipole correction) then relaxed it for up to 12 steps, towards 0.12 eV/Å. Atoms tagged 0 stayed where the potentials put them, and those tagged 2 moved as one body. The undoped stacks' and crystalline oxides' values were calculated beforehand in the DFT code, with the same PAW files. A threshold shift is the vacuum step of a blank, which is the same stack with a layer of HfO₂, less this stack's.", "check_against_measurements": "This method missed its check: for six elements, differences between mean shifts were 0.32 V off, where 0.25 was allowed and predicting no change gives 0.44. That supports a large change's direction, and not its size. The other quantities are unchecked. No measured shift was compared for Ge. No measured shift was compared for In.", "limits": "There is no silicon channel, gate metal or fixed charge, and the layer was put at the interface by hand. The potentials have no explicit long-range electrostatics. PET-MAD's energies favour large dipoles more than r²SCAN's do, so it probably exaggerates differences between layers. The slab's free faces can set its gap. The melt's height is fixed by an assumed volume for each oxide, which the added thickness mostly repeats.", "note": "This is one small glass. Its step scatters from glass to glass by 0.6 to 1.2 V, depending on the layer, so only the mean of many is a prediction. A state's shares are as the DFT code divides it among the atoms, and another division would give other shares.", "zero_of_the_shifts": "The blank only adds HfO₂ to HfO₂, which should shift nothing, yet its vacuum step lies 0.26 ± 0.05 V from that of the stack with no layer, for an unknown cause. So the zero of these shifts is unsure by about that much, and those from the blank were mostly more negative than the measured ones. This layer's mean shift is negative from the blank and positive from the stack with no layer, so the calculation doesn't show which way it moves a threshold.", "threshold_shift_of_all_cells_V": {"mean": -0.031, "standard_error": 0.067, "cells": 126, "mean_from_the_stack_with_no_layer": 0.234}, "r2SCAN": {"vacuum_step_hafnia_less_silica_eV": -2.623, "slab_gap_eV": 2.216, "highest_filled_state_shares": {"O": 0.95, "Si": 0.04, "Hf": 0.0, "Ge": 0.0, "In": 0.01}, "lowest_empty_state_shares": {"O": 0.57, "Si": 0.02, "Hf": 0.06, "Ge": 0.05, "In": 0.31}, "threshold_shift_V": 0.769, "largest_force_left_eV_per_angstrom": 0.083, "dopants": {"Ge": {"effective_coordination_number": 4.19, "oxygen_bond_angstrom": 1.783, "share_of_its_oxygens_on_Si": 0.24, "share_of_its_oxygens_on_Hf": 0.82}, "In": {"effective_coordination_number": 4.29, "oxygen_bond_angstrom": 2.094, "share_of_its_oxygens_on_Si": 0.47, "share_of_its_oxygens_on_Hf": 0.53}}, "Si_O_Si_bridges": 40, "oxygens_on_one_Si": 16, "O_O_bonds": 0}, "structure_from_the_learned_potentials": {"cell_angstrom": [10.5, 10.5, 29.0], "elements": "O O O O O O O O O O Si O O Si O Si O Si Si Si O O Si O Si Si O O O O O O O O O Si Si Si Si O O O O Si Si Si Si O O O O O O Si O Si Si Si O Si Si O O O Si O O O O O O O Hf O O Hf O O O Hf Hf O Hf O Hf Hf Hf Hf O Hf O O Hf O O O Hf Hf Hf O O O O O O O O O O O O Hf Hf O Hf Hf O O O Hf O O Hf O O O O O Hf O O O O O O Hf O O Hf O O O O Hf O O O O O O Ge Ge O O Ge O In O In O O In In Ge O O", "tags": "0000001010011001100101110011100000010111111100110101001010111010101111111112112222111122112121221122222111122212112212111111212121221221221122221111111111111111111111", "positions_angstrom": [[5.554, 1.892, 6.201], [6.562, 4.452, 5.692], [10.26, 9.547, 7.638], [0.335, 1.472, 8.757], [4.855, 10.169, 7.565], [3.696, 0.195, 5.224], [6.796, 5.57, 12.739], [0.95, 10.071, 5.311], [9.719, 8.004, 12.281], [6.982, 8.707, 7.666], [5.445, 3.518, 6.495], [5.438, 7.531, 11.716], [3.016, 2.695, 11.895], [2.313, 3.588, 6.128], [0.058, 5.784, 7.904], [3.204, 7.475, 9.234], [8.4, 4.547, 14.909], [0.138, 5.9, 6.289], [1.889, 1.726, 8.36], [4.221, 8.631, 11.884], [4.656, 7.613, 8.47], [1.845, 7.915, 8.391], [2.219, 4.846, 14.494], [8.32, 4.11, 9.639], [2.177, 0.62, 5.685], [10.296, 10.442, 8.967], [2.715, 3.394, 14.964], [0.684, 2.385, 13.166], [9.461, 1.295, 14.855], [8.821, 9.131, 5.608], [3.919, 3.954, 6.037], [5.776, 3.847, 8.085], [0.394, 7.495, 5.939], [2.238, 0.575, 7.293], [6.264, 9.827, 5.425], [5.596, 2.026, 15.264], [7.304, 8.705, 6.053], [1.573, 3.312, 12.121], [1.045, 6.554, 8.94], [8.188, 10.069, 11.582], [8.721, 2.739, 11.844], [6.073, 5.406, 10.124], [3.277, 8.343, 10.59], [0.341, 1.04, 13.964], [7.601, 5.665, 6.135], [6.919, 4.729, 8.889], [7.351, 0.16, 10.258], [4.542, 10.163, 12.087], [7.612, 5.646, 7.757], [2.525, 5.968, 9.464], [9.173, 5.46, 5.688], [0.002, 10.333, 12.962], [2.057, 3.175, 7.676], [10.387, 9.056, 6.095], [0.132, 9.734, 10.398], [5.102, 0.3, 6.081], [6.514, 6.416, 11.322], [5.566, 8.991, 8.431], [9.37, 5.279, 11.82], [9.73, 9.585, 11.774], [9.379, 3.867, 10.902], [7.103, 7.134, 5.598], [7.881, 7.095, 10.763], [1.957, 2.213, 5.262], [9.402, 6.793, 11.245], [1.336, 4.87, 5.778], [6.156, 9.535, 9.833], [8.605, 0.277, 9.193], [0.508, 3.579, 10.836], [0.034, 6.873, 10.13], [2.929, 1.443, 9.517], [6.409, 1.447, 10.564], [9.771, 5.12, 16.374], [2.995, 3.91, 18.326], [0.933, 5.314, 15.39], [1.209, 7.212, 22.243], [3.506, 5.848, 14.835], [5.894, 2.784, 13.914], [8.209, 5.846, 23.719], [9.959, 4.547, 23.348], [4.712, 1.963, 22.246], [4.712, 5.843, 23.715], [9.832, 5.423, 19.707], [9.182, 1.113, 17.726], [2.707, 1.802, 16.04], [6.466, 5.689, 19.621], [6.457, 9.796, 23.345], [6.462, 4.55, 23.346], [8.104, 4.348, 20.156], [6.317, 0.196, 19.662], [6.458, 8.323, 21.953], [1.083, 4.328, 19.763], [1.208, 1.961, 22.247], [1.179, 6.857, 20.171], [1.208, 8.652, 23.768], [8.207, 0.594, 23.722], [4.498, 8.141, 18.367], [9.789, 0.142, 19.494], [9.957, 9.797, 23.346], [2.96, 3.072, 21.962], [9.96, 3.073, 21.96], [8.206, 8.652, 23.765], [4.713, 3.403, 23.772], [4.659, 6.926, 20.087], [4.164, 8.41, 16.145], [4.854, 2.851, 16.423], [6.627, 1.792, 18.446], [4.706, 0.594, 23.718], [9.959, 8.323, 21.956], [2.959, 8.324, 21.956], [6.31, 7.113, 18.093], [8.209, 7.211, 22.241], [2.988, 5.488, 19.69], [5.788, 9.756, 17.734], [4.708, 7.211, 22.241], [2.96, 4.547, 23.348], [1.226, 1.678, 19.845], [1.21, 5.842, 23.716], [5.942, 7.824, 14.612], [4.858, 2.952, 18.487], [1.531, 0.638, 14.987], [1.778, 4.753, 12.936], [1.191, 8.072, 18.575], [10.384, 6.36, 17.972], [8.21, 3.404, 23.772], [8.018, 9.637, 19.572], [9.956, 5.794, 21.76], [1.082, 9.649, 19.952], [8.209, 1.96, 22.248], [4.635, 9.557, 19.912], [1.209, 3.401, 23.776], [2.952, 0.545, 21.761], [2.76, 9.294, 18.169], [2.959, 5.796, 21.762], [9.955, 0.545, 21.763], [2.909, 0.213, 19.63], [4.709, 8.651, 23.769], [6.456, 0.545, 21.762], [5.849, 9.672, 15.801], [10.047, 9.085, 18.034], [1.206, 0.592, 23.72], [6.461, 5.795, 21.758], [6.462, 3.074, 21.959], [2.958, 9.798, 23.346], [4.584, 0.694, 15.188], [6.626, 4.197, 18.179], [2.905, 6.778, 18.169], [3.301, 1.399, 18.009], [9.349, 3.932, 18.046], [4.791, 4.461, 19.89], [4.126, 7.445, 14.666], [1.493, 2.983, 18.65], [8.298, 6.873, 19.929], [8.591, 6.768, 16.205], [8.607, 0.592, 16.187], [4.664, 1.652, 20.126], [7.612, 3.55, 13.24], [1.048, 2.565, 17.047], [7.435, 6.406, 14.568], [6.92, 1.155, 15.759], [7.947, 9.439, 16.087], [4.334, 1.393, 10.956], [8.233, 8.049, 17.92], [7.955, 3.045, 18.86], [8.464, 1.762, 20.096], [3.428, 8.13, 13.255]]}, "structure_after_r2SCAN": {"cell_angstrom": [10.5, 10.5, 29.0], "elements": "O O O O O O O O O O Si O O Si O Si O Si Si Si O O Si O Si Si O O O O O O O O O Si Si Si Si O O O O Si Si Si Si O O O O O O Si O Si Si Si O Si Si O O O Si O O O O O O O Hf O O Hf O O O Hf Hf O Hf O Hf Hf Hf Hf O Hf O O Hf O O O Hf Hf Hf O O O O O O O O O O O O Hf Hf O Hf Hf O O O Hf O O Hf O O O O O Hf O O O O O O Hf O O Hf O O O O Hf O O O O O O Ge Ge O O Ge O In O In O O In In Ge O O", "tags": "0000001010011001100101110011100000010111111100110101001010111010101111111112112222111122112121221122222111122212112212111111212121221221221122221111111111111111111111", "positions_angstrom": [[5.554, 1.892, 6.201], [6.562, 4.452, 5.692], [10.26, 9.547, 7.638], [0.335, 1.472, 8.757], [4.855, 10.169, 7.565], [3.696, 0.195, 5.224], [6.71, 5.67, 12.65], [0.95, 10.071, 5.311], [9.641, 8.026, 12.267], [6.982, 8.707, 7.666], [5.445, 3.518, 6.495], [5.35, 7.599, 11.62], [2.971, 2.787, 11.845], [2.313, 3.588, 6.128], [0.058, 5.784, 7.904], [3.177, 7.533, 9.185], [8.203, 4.66, 14.835], [0.138, 5.9, 6.289], [1.889, 1.726, 8.36], [4.165, 8.736, 11.776], [4.656, 7.613, 8.47], [1.824, 7.92, 8.318], [2.016, 5.043, 14.324], [8.28, 4.092, 9.627], [2.177, 0.62, 5.685], [10.296, 10.442, 8.967], [2.48, 3.59, 14.817], [0.619, 2.454, 13.068], [9.169, 1.479, 14.618], [8.821, 9.131, 5.608], [3.919, 3.954, 6.037], [5.776, 3.847, 8.085], [0.394, 7.495, 5.939], [2.238, 0.575, 7.293], [6.264, 9.827, 5.425], [5.307, 2.272, 15.093], [7.304, 8.705, 6.053], [1.515, 3.384, 12.022], [1.027, 6.586, 8.933], [8.13, 10.096, 11.573], [8.677, 2.794, 11.86], [6.043, 5.44, 10.078], [3.25, 8.534, 10.453], [0.124, 1.162, 13.863], [7.601, 5.665, 6.135], [6.919, 4.729, 8.889], [7.327, 0.197, 10.235], [4.552, 10.239, 12.099], [7.612, 5.646, 7.757], [2.499, 6.045, 9.522], [9.173, 5.46, 5.688], [-0.095, 10.374, 12.944], [2.057, 3.175, 7.676], [10.387, 9.056, 6.095], [0.101, 9.739, 10.404], [5.102, 0.3, 6.081], [6.446, 6.502, 11.23], [5.566, 8.991, 8.431], [9.302, 5.325, 11.764], [9.667, 9.6, 11.751], [9.33, 3.896, 10.884], [7.103, 7.134, 5.598], [7.83, 7.163, 10.698], [1.957, 2.213, 5.262], [9.347, 6.839, 11.194], [1.336, 4.87, 5.778], [6.142, 9.565, 9.826], [8.596, 0.295, 9.192], [0.444, 3.611, 10.747], [-0.007, 6.942, 10.097], [2.915, 1.437, 9.527], [6.394, 1.493, 10.551], [9.594, 5.25, 16.21], [2.655, 4.149, 18.167], [0.704, 5.538, 15.153], [0.858, 7.445, 22.04], [3.306, 6.009, 14.726], [5.65, 2.998, 13.735], [7.858, 6.079, 23.516], [9.608, 4.78, 23.144], [4.36, 2.196, 22.043], [4.36, 6.076, 23.512], [9.489, 5.651, 19.512], [8.908, 1.3, 17.506], [2.41, 2.022, 15.887], [6.115, 5.939, 19.423], [6.106, 10.029, 23.142], [6.111, 4.783, 23.143], [7.747, 4.589, 20.006], [5.974, 0.434, 19.44], [6.107, 8.556, 21.75], [0.748, 4.565, 19.625], [0.857, 2.194, 22.044], [0.85, 7.11, 19.974], [0.857, 8.885, 23.565], [7.856, 0.827, 23.519], [4.161, 8.394, 18.15], [9.442, 0.36, 19.288], [9.606, 10.03, 23.143], [2.609, 3.306, 21.758], [9.608, 3.306, 21.756], [7.855, 8.886, 23.562], [4.362, 3.636, 23.569], [4.31, 7.174, 19.887], [3.875, 8.64, 15.952], [4.597, 3.109, 16.262], [6.303, 2.047, 18.256], [4.355, 0.827, 23.515], [9.608, 8.556, 21.753], [2.608, 8.557, 21.753], [5.968, 7.36, 17.9], [7.858, 7.444, 22.037], [2.643, 5.739, 19.489], [5.462, 10.013, 17.52], [4.357, 7.444, 22.038], [2.609, 4.78, 23.145], [0.876, 1.922, 19.632], [0.859, 6.075, 23.513], [5.72, 7.968, 14.52], [4.523, 3.212, 18.309], [1.188, 0.78, 15.027], [1.658, 4.875, 12.758], [0.863, 8.298, 18.358], [10.155, 6.525, 17.783], [7.859, 3.637, 23.569], [7.664, 9.875, 19.378], [9.605, 6.027, 21.557], [0.744, 9.887, 19.74], [7.858, 2.194, 22.044], [4.293, 9.801, 19.705], [0.858, 3.634, 23.572], [2.601, 0.778, 21.558], [2.422, 9.544, 17.958], [2.608, 6.029, 21.558], [9.604, 0.778, 21.559], [2.561, 0.445, 19.427], [4.358, 8.884, 23.566], [6.105, 0.778, 21.558], [5.55, 9.904, 15.58], [9.69, 9.271, 17.865], [0.855, 0.826, 23.517], [6.11, 6.028, 21.555], [6.111, 3.307, 21.755], [2.607, 10.032, 23.143], [4.272, 0.958, 15.036], [6.289, 4.458, 18.006], [2.584, 7.017, 17.965], [2.954, 1.659, 17.833], [9.025, 4.141, 17.92], [4.451, 4.714, 19.706], [3.92, 7.597, 14.522], [1.126, 3.254, 18.465], [7.972, 7.107, 19.71], [8.356, 6.909, 16.083], [8.313, 0.798, 15.969], [4.327, 1.891, 19.926], [7.468, 3.636, 13.154], [0.706, 2.967, 16.822], [7.242, 6.558, 14.434], [6.629, 1.372, 15.573], [7.635, 9.645, 15.887], [4.324, 1.472, 10.948], [7.889, 8.259, 17.69], [7.603, 3.305, 18.702], [8.133, 1.994, 19.897], [3.261, 8.214, 13.066]]}, "run_times": ["melt and quench of 2 cells with the learned potential PET-MAD, 64 runs (166 atoms): 2,093 to 8,731 s each on 4 vCPUs (AMD EPYC, Intel Xeon).", "r²SCAN relaxation, 128 runs (166 atoms): 123 to 1,197 s each on 16 vCPUs (AMD EPYC, Intel Xeon).", "HSE06 single point, 4 runs (166 atoms): 577 to 977 s each on 16 vCPUs (AMD EPYC, Intel Xeon)."]}